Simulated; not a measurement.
{"formula": "MgPd3Pt6", "space_group": "P2_1/m", "property": "Bader charges", "method": {"name": "r²SCAN, with Bader's analysis of the density", "program": "our DFT code", "known_error": "In our tests on over 100 crystals, our DFT code's and VASP's mean charges of an element differed by 0.01 e in the median, and by about 0.3 e at most, in perchlorates, where our DFT code's match a calculation with all the electrons."}, "notes": ["Sites are numbered by element in the order of the structure's list, and are given only where an element's atoms differ by 0.05 e or more.", "A Bader charge is not an oxidation state: in a salt it's usually smaller, and in an alloy it also counts how the atoms share the space.", "Our own script averages the atoms' charges, and gives any maximum of the density on a bond between two like atoms of a non-metal or metalloid to those atoms.", "Electrons between the atoms, as in an electride, count as an atom's unless the density has a maximum there.", "The values leave out spin–orbit coupling."], "structure": {"cell": {"a": 8.783, "b": 3.931, "c": 8.768, "beta": 90.17}, "sites": [["Mg", "2e", 0.1074, 0.25, 0.0546], ["Pd", "2e", 0.2985, 0.25, 0.651], ["Pd", "2e", 0.5034, 0.25, 0.2502], ["Pd", "2e", 0.8978, 0.25, 0.4501], ["Pt", "2e", 0.0019, 0.25, 0.7553], ["Pt", "2e", 0.1986, 0.25, 0.3488], ["Pt", "2e", 0.3987, 0.25, 0.9507], ["Pt", "2e", 0.5987, 0.25, 0.5526], ["Pt", "2e", 0.7038, 0.25, 0.8499], ["Pt", "2e", 0.806, 0.25, 0.1452]], "relaxed_in": "r²SCAN", "starting_structure": "a calculated one from the Alexandria database"}, "values": {"mean_charges_e": {"Mg": 1.64, "Pd": 0.12, "Pt": -0.34}, "charges_of_unlike_sites_e": {"Pt1": -0.54, "Pt2": -0.24, "Pt3": -0.24, "Pt4": -0.14, "Pt5": -0.29, "Pt6": -0.56}, "mean_basin_volumes_Å3": {"Mg": 4.9, "Pd": 14.0, "Pt": 17.4}}, "ground_state": {"method": "r²SCAN", "program": "our DFT code", "energy_above_hull_meV_per_atom": 41, "magnetic_order": "none"}, "run_times": {"this_property": ["Our DFT code, r²SCAN single point with Bader charges (20 atoms, 288 k-points): 38 s on 16 vCPUs (Intel Xeon)."]}}